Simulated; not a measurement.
{"formula": "Li2BaS2", "space_group": "I4/mmm", "property": "electric field gradients and quadrupole couplings", "method": {"name": "r²SCAN", "program": "dft", "known_error": "In our tests on 74 crystals, 83 quadrupole couplings of various elements lay typically 10% from the measured ones, and within 25% four times in five, though small ones can be far off."}, "notes": ["The gradients are for atoms at rest. Vzz is the tensor's principal value of largest size. A coupling is the size of eQVzz/h, for the isotope's tabulated quadrupole moment Q (Stone, IAEA, INDC(NDS)-0833, 2021).", "The remaining notes are on the crystal's structure and ground state.", "The gap in r²SCAN is typically 20 to 30% too narrow, by our tests."], "values": {"sites": {"Li": {"Vzz_1e21_V_per_m2": -0.008, "asymmetry": 0.0, "Vzz_axis": "along c", "isotope": "7Li", "quadrupole_coupling_size_MHz": 0.0082, "highest_NQR_line_MHz": 0.0041}, "Ba": {"Vzz_1e21_V_per_m2": -0.78, "asymmetry": 0.0, "isotope": "137Ba", "quadrupole_coupling_size_MHz": 4.45, "highest_NQR_line_MHz": 2.22}, "S": {"Vzz_1e21_V_per_m2": -0.51, "asymmetry": 0.0, "isotope": "33S", "quadrupole_coupling_size_MHz": 0.858, "highest_NQR_line_MHz": 0.429}}}, "structure": {"cell": {"a": 3.968, "c": 12.915}, "sites": [["Li", "4d", 0, 0.5, 0.25], ["Ba", "2a", 0, 0, 0], ["S", "4e", 0, 0, 0.3599]], "relaxed_in": "r²SCAN", "starting_structure": "a calculated one from the Alexandria database"}, "ground_state": {"method": "r²SCAN", "program": "dft", "energy_above_hull_meV_per_atom": 26, "magnetic_order": "none"}, "run_times": {"this_property": ["r²SCAN single point with electric field gradients (5 atoms, 400 k-points): 6 s on 4 vCPUs (Intel Xeon)."]}}